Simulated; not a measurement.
{"formula": "Mn5S6", "space_group": "C2/m", "property": "plasma frequency and Fermi velocity", "method": {"name": "r²SCAN", "program": "The DFT code and BoltzTraP2 26.3.1", "known_error": "In our tests on 28 metals, its plasma frequencies missed the measured ones by 13% in the median and were mostly too high, most of all in the magnets Fe and FeSn, at 1.7 and 2.6 times the measured."}, "notes": ["BoltzTraP2 interpolated the bands from 1948 irreducible k-points. The sums over the Fermi surface are at 300 K, without spin–orbit coupling. The plasma frequency is Drude's, unscreened. All electrons are taken to have one mean free path λ, which isn't calculated. Correlations that make electrons heavier are left out.", "These are the figures of the magnetic order that is given, and can change much with that order.", "The remaining notes are on the crystal's structure and ground state.", "Without a U, r²SCAN can turn an insulating sulfide or selenide with moments into a metal, as r²SCAN did GaV₄S₈ in our tests, though most such metals had no gap in HSE06 either.", "r²SCAN can give a metal moments that are too large, or that the real one lacks, and can choose the wrong order.", "r²SCAN's large moments on Mn made several metals' volumes over 5% too large in our tests."], "caution": "The crystal's structure or ground state is in some doubt; see the notes after the results.", "values": {"plasma_frequency_eV": 2.45, "rms_fermi_velocity_1e5_m_per_s": 3.86, "resistivity_times_mean_free_path_1e-16_ohm_m2": 34.0, "lowest_plasma_frequency_eV": 1.84, "highest_plasma_frequency_eV": 2.87, "resistivity_times_mean_free_path_along_best_axis_1e-16_ohm_m2": 25.6, "resistivity_times_mean_free_path_along_worst_axis_1e-16_ohm_m2": 55.8}, "structure": {"cell": {"a": 6.222, "b": 10.768, "c": 6.205, "beta": 109.96}, "sites": [["Mn", "2a", 0, 0, 0], ["Mn", "4g", 0, 0.3327, 0], ["Mn", "4h", 0, 0.1669, 0.5], ["S", "4i", 0.2418, 0, 0.7582], ["S", "8j", 0.2444, 0.1723, 0.2485]], "relaxed_in": "r²SCAN", "starting_structure": "a calculated one from the Alexandria database"}, "ground_state": {"method": "r²SCAN", "program": "dft", "energy_above_hull_meV_per_atom": 31, "magnetic_order": "antiferromagnetic"}, "notes_on_the_results": {"notes": ["The plasma frequency is 2.87 eV at 13° from [10−1], 2.54 at 12° from [101] and 1.84 along b, with a root mean square of 2.45. On their own k-mesh, these sums have 0.27 states per eV and atom at the Fermi level.", "The resistivity times λ is 25.6 × 10⁻¹⁶ Ω m² at 9° from [10−1], 32.0 at 8° from [101] and 55.8 along b, with a harmonic mean of 34.0.", "The remaining notes are on the crystal's structure and ground state.", "In its magnetic order, a distortion strains the crystal by up to 0.6% and shifts atoms by up to 0.02 Å, which is averaged out in the structure that is given."]}, "run_times": {"this_property": ["r²SCAN single point with band energies, 12 runs (22 atoms, 256 k-points, spin-polarised): from 47 s (bands at 389 k-points) to 4.1 min (bands at 320 k-points) on 16 vCPUs, summing to 19 min.", "BoltzTraP2, band interpolation and Boltzmann transport, 4 runs (22 atoms, 10 bands): from 3 s (114 irreducible k-points) to 17 s (1,948 irreducible k-points) on 4 vCPUs (AMD EPYC), summing to 27 s.", "Together these used 5.1 vCPU-hours."]}}